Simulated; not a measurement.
{"formula": "Pd3Be", "space_group": "Cmcm", "property": "Bader charges", "method": {"name": "r²SCAN, with Bader's analysis of the density", "program": "our DFT code", "known_error": "In our tests on over 100 crystals, our DFT code's and VASP's mean charges of an element differed by 0.01 e in the median, and by about 0.3 e at most, in perchlorates, where our DFT code's match a calculation with all the electrons."}, "notes": ["A Bader charge is not an oxidation state: in a salt it's usually smaller, and in an alloy it also counts how the atoms share the space.", "Our own script averages the atoms' charges, and gives any maximum of the density on a bond between two like atoms of a non-metal or metalloid to those atoms.", "Electrons between the atoms, as in an electride, count as an atom's unless the density has a maximum there."], "structure": {"cell": {"a": 2.871, "b": 9.532, "c": 7.64}, "sites": [["Pd", "4c", 0, 0.069, 0.25], ["Pd", "8f", 0, 0.3638, 0.0615], ["Be", "4c", 0, 0.7554, 0.25]], "relaxed_in": "r²SCAN", "starting_structure": "a calculated one from the Materials Project"}, "values": {"mean_charges_e": {"Pd": -0.52, "Be": 1.55}, "mean_basin_volumes_Å3": {"Pd": 16.7, "Be": 2.2}}, "ground_state": {"method": "r²SCAN", "program": "our DFT code", "energy_above_hull_meV_per_atom": 5, "magnetic_order": "none"}, "notes_on_the_results": {"notes": ["The remaining notes are on the crystal's structure and ground state.", "The crystal lies 5 meV per atom above another structure of this formula, one from our own calculations in space group P4/mmm."]}, "run_times": {"this_property": ["Our DFT code, r²SCAN single point with Bader charges (8 atoms, 864 k-points): 40 s on 4 vCPUs (AMD EPYC)."]}}